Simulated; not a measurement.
{"formula": "K4SnSb2F14", "space_group": "P-1", "property": "band gap under pressure", "method": {"name": "r²SCAN, from cells of slightly less and more volume with the shape and atoms relaxed, at 0 K", "program": "dft", "known_error": "In our tests of r²SCAN on nine mostly stiff crystals without moments, the gap's dE/d ln V was on average 1.0 eV from the measured one and its dE/dP 7 meV per GPa, though a soft crystal's error per GPa can be many times that."}, "notes": ["The slopes leave out spin–orbit coupling, which can change them.", "The remaining notes are on the crystal's structure and ground state.", "The gap of a halide in r²SCAN is typically 25 to 35% too narrow, by our tests."], "structure": {"cell": {"a": 6.728, "b": 7.431, "c": 7.586, "alpha": 92.57, "beta": 91.72, "gamma": 115.79}, "sites": [["K", "2i", 0.1481, 0.2665, 0.5855], ["K", "2i", 0.2844, 0.5519, 0.1434], ["Sn", "1a", 0, 0, 0], ["Sb", "2i", 0.3965, 0.8136, 0.6892], ["F", "2i", 0.061, 0.7697, 0.0546], ["F", "2i", 0.0803, 0.623, 0.6716], ["F", "2i", 0.1481, 0.1381, 0.2293], ["F", "2i", 0.2772, 0.9377, 0.4948], ["F", "2i", 0.2803, 0.1272, 0.8801], ["F", "2i", 0.4027, 0.5719, 0.8134], ["F", "2i", 0.4304, 0.662, 0.484]], "relaxed_in": "r²SCAN", "starting_structure": "a measured one from the Crystallography Open Database"}, "values": {"gap_slope_with_pressure_meV_per_GPa": -37.5, "gap_slope_with_log_volume_eV": 1.02, "least_direct_gap_slope_with_log_volume_eV": 1.02, "hydrostatic_bulk_modulus_GPa": 27.3}, "ground_state": {"method": "r²SCAN", "program": "dft", "energy_above_hull_meV_per_atom": 0, "band_gap_eV": 4.82, "band_gap_with_spin_orbit_eV": 4.81, "magnetic_order": "none"}, "notes_on_the_results": {"notes": ["With 2% less and more volume (steps of 0.02 in ln V), and the shape and atoms relaxed, the pressure changes by +0.58 and −0.51 GPa, which is a bulk modulus of 27.3 GPa. Each 1% of volume changes a by 0.24%, b by 0.30% and c by 0.39%, and the angles too.", "The r²SCAN gap changes by −19 meV when squeezed and by +22 meV when stretched, so dE/d ln V is 1.02 eV and dE/dP is −37.5 meV per GPa.", "The gap stays direct, so the least direct gap has nearly the same slope."]}, "run_times": {"this_property": ["r²SCAN relaxation in a fixed cell, 9 runs (21 atoms, 120 k-points): from 25 s (3 steps) to 57 s (6 steps) on 16 vCPUs (AMD EPYC), summing to 5.6 min.", "r²SCAN single point with band energies, 3 runs (21 atoms, 36 k-points, bands at 78 k-points): 13 to 14 s each on 16 vCPUs (AMD EPYC), summing to 40 s.", "Together these used 1.7 vCPU-hours."]}}